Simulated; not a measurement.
{"formula": "SrAu2ZnGa2", "space_group": "P-3m1", "property": "plasma frequency and Fermi velocity", "method": {"name": "r²SCAN", "program": "The DFT code and BoltzTraP2 26.3.1", "known_error": "In our tests on 28 metals, its plasma frequencies missed the measured ones by 13% in the median and were mostly too high, most of all in the magnets Fe and FeSn, at 1.7 and 2.6 times the measured."}, "notes": ["BoltzTraP2 interpolated the bands from 211 irreducible k-points. The sums over the Fermi surface are at 300 K, without spin–orbit coupling. The plasma frequency is Drude's, unscreened. All electrons are taken to have one mean free path λ, which isn't calculated. Correlations that make electrons heavier are left out."], "structure": {"cell": {"a": 4.404, "c": 7.401}, "sites": [["Sr", "1a", 0, 0, 0], ["Au", "2d", "1/3", "2/3", 0.3231], ["Zn", "1b", 0, 0, 0.5], ["Ga", "2d", "1/3", "2/3", 0.7034]], "relaxed_in": "r²SCAN", "starting_structure": "a calculated one from the Alexandria database"}, "values": {"plasma_frequency_eV": 5.87, "rms_fermi_velocity_1e5_m_per_s": 9.4, "resistivity_times_mean_free_path_1e-16_ohm_m2": 14.3, "lowest_plasma_frequency_eV": 2.09, "highest_plasma_frequency_eV": 7.03, "resistivity_times_mean_free_path_along_best_axis_1e-16_ohm_m2": 10.2, "resistivity_times_mean_free_path_along_worst_axis_1e-16_ohm_m2": 71.3}, "ground_state": {"method": "r²SCAN", "program": "dft", "energy_above_hull_meV_per_atom": 62, "magnetic_order": "none"}, "notes_on_the_results": {"notes": ["The plasma frequency is 7.03 eV in the ab plane and 2.09 along c, with a root mean square of 5.87. On their own k-mesh, these sums have 0.31 states per eV and atom at the Fermi level.", "The resistivity times λ is 10.2 × 10⁻¹⁶ Ω m² in the ab plane and 71.3 along c, with a harmonic mean of 14.3."]}, "run_times": {"this_property": ["r²SCAN single point with band energies, 2 runs (6 atoms, 450 k-points): 18 s (bands at 82 k-points) and 27 s (bands at 211 k-points) on 4 vCPUs (AMD EPYC).", "r²SCAN single point with band energies (6 atoms, 450 k-points, bands at 320 k-points): 11 s on 16 vCPUs (AMD EPYC).", "BoltzTraP2, band interpolation and Boltzmann transport, 2 runs (6 atoms, 5 bands): 9 s (82 irreducible k-points) and 10 s (211 irreducible k-points) on 4 vCPUs (AMD EPYC).", "Together these used 7.2 vCPU-minutes."]}}